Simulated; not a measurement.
{"formula": "Rb2Cd2TeSe2", "space_group": "C2/m", "property": "electric field gradients and quadrupole couplings", "method": {"name": "r²SCAN+rVV10", "program": "dft", "known_error": "In our tests on 74 crystals, 83 quadrupole couplings of various elements lay typically 10% from the measured ones, and within 25% four times in five, though small ones can be far off."}, "notes": ["The gradients are for atoms at rest. Vzz is the tensor's principal value of largest size. A coupling is the size of eQVzz/h, for the isotope's tabulated quadrupole moment Q (Stone, IAEA, INDC(NDS)-0833, 2021).", "Spin–orbit coupling is left out, which can move the gradients at and beside Te. In our tests it moved some heavy elements' by next to nothing, and Bi's in Bi₂Se₃ by over half.", "The remaining notes are on the crystal's structure and ground state.", "Without spin–orbit coupling, a narrow gap in r²SCAN+rVV10 of a compound of Sb, Te, Hg or Tl can be too wide as well as too narrow."], "structure": {"cell": {"a": 14.69, "b": 4.372, "c": 9.199, "beta": 124.72}, "sites": [["Rb", "4i", 0.4475, 0, 0.2498], ["Cd", "4i", 0.2021, 0, 0.3245], ["Te", "2a", 0, 0, 0], ["Se", "4i", 0.1697, 0, 0.592]], "relaxed_in": "r²SCAN+rVV10", "starting_structure": "a calculated one from the Alexandria database"}, "values": {"sites": {"Rb": {"Vzz_1e21_V_per_m2": 4.93, "asymmetry": 0.33, "Vzz_axis": "at 87° to its shortest bond (to Te)", "isotope": "87Rb", "quadrupole_coupling_size_MHz": 15.9, "highest_NQR_line_MHz": 8.1}, "Cd": {"Vzz_1e21_V_per_m2": 3.34, "asymmetry": 0.09}, "Te": {"Vzz_1e21_V_per_m2": 46.9, "asymmetry": 0.42}, "Se": {"Vzz_1e21_V_per_m2": 7.82, "asymmetry": 0.69}}}, "ground_state": {"method": "r²SCAN+rVV10", "program": "dft", "energy_above_hull_meV_per_atom": 74, "magnetic_order": "none"}, "run_times": {"this_property": ["r²SCAN+rVV10 single point with electric field gradients (7 atoms, 160 k-points): 33 s on 4 vCPUs (Intel Xeon)."]}}